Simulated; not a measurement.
{"formula": "Sr2LaYS4", "space_group": "P2/m", "property": "Bader charges", "method": {"name": "r²SCAN+rVV10, with Bader's analysis of the density", "program": "our DFT code", "known_error": "In our tests on over 100 crystals, our DFT code's and VASP's mean charges of an element differed by 0.01 e in the median, and by about 0.3 e at most, in perchlorates, where our DFT code's match a calculation with all the electrons."}, "notes": ["A Bader charge is not an oxidation state: in a salt it's usually smaller, and in an alloy it also counts how the atoms share the space.", "Our own script averages the atoms' charges, and gives any maximum of the density on a bond between two like atoms of a non-metal or metalloid to those atoms.", "Electrons between the atoms, as in an electride, count as an atom's unless the density has a maximum there."], "structure": {"cell": {"a": 7.109, "b": 4.095, "c": 7.211, "beta": 109.11}, "sites": [["Sr", "1a", 0, 0, 0], ["Sr", "1e", 0.5, 0.5, 0], ["La", "1f", 0, 0.5, 0.5], ["Y", "1g", 0.5, 0, 0.5], ["S", "2m", 0.2574, 0, 0.7411], ["S", "2n", 0.2646, 0.5, 0.2656]], "relaxed_in": "r²SCAN+rVV10", "starting_structure": "a calculated one from the Alexandria database"}, "values": {"mean_charges_e": {"Sr": 1.42, "La": 1.64, "Y": 1.84, "S": -1.58}, "mean_basin_volumes_Å3": {"Sr": 18.5, "La": 22.2, "Y": 16.0, "S": 30.8}}, "ground_state": {"method": "r²SCAN+rVV10", "program": "our DFT code", "energy_above_hull_meV_per_atom": 53, "magnetic_order": "none"}, "run_times": {"this_property": ["Our DFT code, r²SCAN+rVV10 single point with Bader charges (8 atoms, 420 k-points): 11 s on 16 vCPUs (AMD EPYC)."]}}